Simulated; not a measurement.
{"material": "Ru(0001) on ReO₃(110) (rhenium trioxide structure)", "family": "metal films on metallic oxides", "design": {"metal": "Ru(0001)", "substrate": "ReO3(110)"}, "interface": "Ru(0001) on ReO₃(110) (rhenium trioxide structure)", "metal_structure": "hcp", "model": "A clean film on a clean face, at 0 K. It is strained to a common cell with at least six of its atoms to a layer, and never to a smaller one or a multiple of that, even where the two lattices match, so it usually meets the face at many different sites. The work of adhesion is the work to part them, or twice the metal's surface energy if that is less. The contact angle follows from it by the Young–Dupré equation.", "method": "r²SCAN+rVV10 with PAW at 450 eV, in the DFT code. The learned potential PET-MAD searched for the face's reconstruction and the film's placing, and DFT relaxed the lowest that it found, with the ceramic's lower half held and the film's outer layers rigid. There is no dipole correction. The ceramic's surface energy is that of the lowest reconstruction that PET-MAD found in short searches of the face's smallest cell and of larger ones, by r²SCAN+rVV10, with its own PAW datasets and a smooth cutoff centred on 540 eV. It was relaxed on the slab's top, and the underside's share was taken off, so that the value is for a slab with it on both faces. A longer search might lower it. Each material's crystal, the ceramic's surface energy, the metal's and an insulator's band edges were calculated once beforehand, and aren't among this design's timed runs. The crystals and edges are from the DFT code, and a surface energy whose method isn't given above is from the DFT code.", "check_against_measurements": {"summary": "No measurement of wetting was found for these crystals, so the values are unchecked. On insulating oxides and halides, the same method's changes were 0.73 J/m² off, against 0.84 for predicting none.", "properties": {}}, "known_limit": "There is no Hubbard U, and no spin unless the metal is a magnet, so the oxide's metal ions at the cut face may be poorly described.", "warnings": ["This face is polar, so half of its outermost plane was moved to the slab's other side. A real one may be compensated otherwise."], "caution": "Some of these results are doubtful; see the notes after them.", "work_of_adhesion_J_per_m2": null, "work_to_part_J_per_m2": null, "work_to_part_before_sides_relax_J_per_m2": null, "work_to_part_by_PET_MAD_J_per_m2": null, "given_back_as_sides_relax_J_per_m2": null, "contact_angle_degrees": null, "metal_surface_energy_J_per_m2": 3.24, "ceramic_surface_energy_mean_of_both_faces_J_per_m2": 0.85, "first_layer_above_highest_ceramic_atom_angstrom": 1.24, "first_layer_to_nearest_ceramic_atom": {"Ru–O": {"least_angstrom": 1.9, "mean_angstrom": 2.15, "film_atoms": 12, "film_atoms_near_the_least": 11, "near_means_within_angstrom": 0.35}, "Ru–Re": {"least_angstrom": 2.63, "mean_angstrom": 3.08, "film_atoms": 12, "film_atoms_near_the_least": 4, "near_means_within_angstrom": 0.35}}, "in_the_top_angstrom_of_a_cell_of_the_bare_face": "1 O, for the reconstruction under the film", "area_angstrom2": 79.1, "film_principal_strains": [0.0681, -0.0188], "angle_as_laid_between_film_shortest_in_plane_bond_and_face_shortest_repeat_degrees": 27.9, "k_mesh": [5, 2, 1], "crystals": ["ReO₃ is indexed in Pm-3m, with a = 3.740 Å, as DFT relaxed it. It started from the Crystallography Open Database's entry 1010031, which PET-MAD relaxed first."], "structure_relaxed_by_PET_MAD": {"cell_angstrom": [[-5.29, 0.0, 0.0], [0.0, -14.961, 0.0], [0.0, 0.0, 29.279]], "elements": ["O", "O", "O", "O", "Re", "Re", "Re", "Re", "O", "O", "O", "O", "O", "O", "O", "O", "O", "O", "O", "O", "Re", "Re", "Re", "Re", "O", "O", "O", "O", "O", "O", "O", "O", "O", "O", "O", "O", "Re", "Re", "Re", "Re", "O", "O", "O", "O", "O", "O", "O", "O", "O", "O", "O", "O", "Re", "Re", "Re", "Re", "O", "O", "O", "O", "O", "O", "O", "O", "Ru", "Ru", "Ru", "Ru", "Ru", "Ru", "Ru", "Ru", "Ru", "Ru", "Ru", "Ru", "Ru", "Ru", "Ru", "Ru", "Ru", "Ru", "Ru", "Ru", "Ru", "Ru", "Ru", "Ru", "Ru", "Ru", "Ru", "Ru", "Ru", "Ru", "Ru", "Ru", "Ru", "Ru", "Ru", "Ru", "Ru", "Ru", "Ru", "Ru", "Ru", "Ru", "Ru", "Ru", "Ru", "Ru", "Ru", "Ru"], "positions_angstrom": [[-0.023, -11.22, 5.5], [-0.023, -7.48, 5.5], [-0.023, -3.739, 5.5], [-0.023, -14.96, 5.5], [-5.28, -11.224, 7.196], [-5.28, -7.484, 7.196], [-5.28, -3.743, 7.196], [-5.28, -0.003, 7.196], [-5.279, -9.351, 7.261], [-5.279, -5.611, 7.261], [-5.279, -1.871, 7.261], [-5.279, -13.092, 7.261], [-3.839, -11.221, 8.269], [-3.839, -7.48, 8.269], [-3.839, -3.74, 8.269], [-3.839, -14.961, 8.269], [-1.383, -11.221, 8.324], [-1.383, -7.48, 8.324], [-1.383, -3.74, 8.324], [-1.383, -14.961, 8.324], [-2.642, -11.221, 9.772], [-2.642, -7.48, 9.772], [-2.642, -3.74, 9.772], [-2.642, -14.961, 9.772], [-2.646, -9.35, 9.753], [-2.646, -5.61, 9.753], [-2.646, -1.87, 9.753], [-2.646, -13.091, 9.753], [-1.322, -11.221, 11.059], [-1.322, -7.481, 11.059], [-1.322, -3.74, 11.059], [-1.322, 0.0, 11.059], [-3.967, -11.221, 11.059], [-3.967, -7.481, 11.059], [-3.967, -3.74, 11.059], [-3.967, 0.0, 11.059], [-0.003, -11.24, 12.422], [0.024, -7.47, 12.388], [0.035, -3.762, 12.398], [-0.004, 0.012, 12.385], [-5.24, -9.353, 12.48], [-5.364, -5.616, 12.338], [-5.234, -1.872, 12.475], [-5.332, -13.097, 12.342], [-3.84, -11.399, 13.552], [-3.843, -7.249, 13.61], [-3.804, -3.96, 13.606], [-4.081, -14.85, 13.883], [-1.242, -11.269, 13.89], [-1.17, -7.505, 13.864], [-1.136, -3.76, 13.868], [-1.365, -14.868, 13.686], [-2.735, -11.2, 15.04], [-2.634, -7.508, 14.958], [-2.602, -3.714, 14.981], [-2.627, -14.985, 14.971], [-2.8, -9.339, 14.858], [-2.344, -5.618, 15.364], [-2.676, -1.871, 14.807], [-2.658, -13.113, 15.399], [-4.563, -11.362, 15.899], [-4.318, -7.148, 16.185], [-4.261, -3.826, 16.174], [-5.793, 0.464, 16.289], [-4.362, -15.392, 17.385], [-7.079, -15.458, 17.453], [-5.738, -18.04, 17.432], [-4.521, -20.424, 17.472], [-8.264, -17.778, 17.435], [-7.137, -20.34, 17.4], [-5.787, -22.843, 17.427], [-4.457, -25.264, 17.528], [-8.312, -22.87, 17.499], [-7.096, -25.352, 17.454], [-5.591, -27.599, 17.331], [-8.192, -27.967, 17.487], [-5.714, -14.428, 19.499], [-8.378, -14.586, 19.507], [-7.026, -17.021, 19.532], [-5.772, -19.523, 19.521], [-4.401, -16.958, 19.524], [-8.413, -19.45, 19.482], [-7.044, -21.979, 19.527], [-5.75, -24.4, 19.55], [-4.419, -21.998, 19.563], [-8.363, -24.449, 19.542], [-6.974, -26.942, 19.49], [-4.344, -27.002, 19.503], [-4.396, -15.354, 21.651], [-7.041, -15.354, 21.651], [-5.719, -17.848, 21.651], [-4.396, -20.342, 21.651], [-8.364, -17.848, 21.651], [-7.041, -20.342, 21.651], [-5.719, -22.835, 21.651], [-4.396, -25.329, 21.651], [-8.364, -22.835, 21.651], [-7.041, -25.329, 21.651], [-5.719, -27.822, 21.651], [-8.364, -27.822, 21.651], [-5.719, -14.523, 23.779], [-8.364, -14.523, 23.779], [-7.041, -17.017, 23.779], [-5.719, -19.51, 23.779], [-4.396, -17.017, 23.779], [-8.364, -19.51, 23.779], [-7.041, -22.004, 23.779], [-5.719, -24.498, 23.779], [-4.396, -22.004, 23.779], [-8.364, -24.498, 23.779], [-7.041, -26.991, 23.779], [-4.396, -26.991, 23.779]]}, "structure_relaxed_by_DFT": {"cell_angstrom": [[-5.29, 0.0, 0.0], [0.0, -14.961, 0.0], [0.0, 0.0, 29.279]], "elements": ["O", "O", "O", "O", "Re", "Re", "Re", "Re", "O", "O", "O", "O", "O", "O", "O", "O", "O", "O", "O", "O", "Re", "Re", "Re", "Re", "O", "O", "O", "O", "O", "O", "O", "O", "O", "O", "O", "O", "Re", "Re", "Re", "Re", "O", "O", "O", "O", "O", "O", "O", "O", "O", "O", "O", "O", "Re", "Re", "Re", "Re", "O", "O", "O", "O", "O", "O", "O", "O", "Ru", "Ru", "Ru", "Ru", "Ru", "Ru", "Ru", "Ru", "Ru", "Ru", "Ru", "Ru", "Ru", "Ru", "Ru", "Ru", "Ru", "Ru", "Ru", "Ru", "Ru", "Ru", "Ru", "Ru", "Ru", "Ru", "Ru", "Ru", "Ru", "Ru", "Ru", "Ru", "Ru", "Ru", "Ru", "Ru", "Ru", "Ru", "Ru", "Ru", "Ru", "Ru", "Ru", "Ru", "Ru", "Ru", "Ru", "Ru"], "positions_angstrom": [[-0.023, -11.22, 5.5], [-0.023, -7.48, 5.5], [-0.023, -3.739, 5.5], [-0.023, -14.96, 5.5], [-5.28, -11.224, 7.196], [-5.28, -7.484, 7.196], [-5.28, -3.743, 7.196], [-5.28, -0.003, 7.196], [-5.279, -9.351, 7.261], [-5.279, -5.611, 7.261], [-5.279, -1.871, 7.261], [-5.279, -13.092, 7.261], [-3.839, -11.221, 8.269], [-3.839, -7.48, 8.269], [-3.839, -3.74, 8.269], [-3.839, -14.961, 8.269], [-1.383, -11.221, 8.324], [-1.383, -7.48, 8.324], [-1.383, -3.74, 8.324], [-1.383, -14.961, 8.324], [-2.642, -11.221, 9.772], [-2.642, -7.48, 9.772], [-2.642, -3.74, 9.772], [-2.642, -14.961, 9.772], [-2.646, -9.35, 9.753], [-2.646, -5.61, 9.753], [-2.646, -1.87, 9.753], [-2.646, -13.091, 9.753], [-1.322, -11.221, 11.059], [-1.322, -7.481, 11.059], [-1.322, -3.74, 11.059], [-1.322, 0.0, 11.059], [-3.967, -11.221, 11.059], [-3.967, -7.481, 11.059], [-3.967, -3.74, 11.059], [-3.967, 0.0, 11.059], [0.015, -11.234, 12.418], [0.018, -7.466, 12.394], [0.018, -3.756, 12.383], [-0.005, 0.01, 12.409], [-5.275, -9.35, 12.489], [-5.329, -5.609, 12.327], [-5.264, -1.875, 12.467], [-5.304, -13.095, 12.351], [-3.753, -11.337, 13.449], [-3.832, -7.305, 13.613], [-3.782, -3.902, 13.542], [-4.082, -14.904, 13.864], [-1.188, -11.314, 13.897], [-1.18, -7.413, 13.863], [-1.163, -3.769, 13.852], [-1.453, -14.866, 13.606], [-2.705, -11.144, 15.003], [-2.626, -7.473, 14.977], [-2.641, -3.687, 14.94], [-2.62, -14.955, 15.01], [-2.623, -9.304, 14.798], [-2.42, -5.584, 15.385], [-2.646, -1.867, 14.841], [-2.783, -13.071, 15.377], [-4.46, -10.919, 15.652], [-4.352, -7.272, 16.219], [-4.384, -3.857, 16.012], [-6.094, 0.204, 16.139], [-4.549, -15.534, 17.388], [-7.265, -15.653, 17.474], [-5.823, -18.155, 17.458], [-4.535, -20.447, 17.441], [-8.433, -18.15, 17.471], [-7.187, -20.592, 17.444], [-5.84, -23.097, 17.397], [-4.515, -25.683, 17.537], [-8.38, -23.128, 17.475], [-7.144, -25.505, 17.431], [-5.823, -28.082, 17.497], [-8.438, -28.052, 17.468], [-5.83, -14.71, 19.538], [-8.491, -14.77, 19.494], [-7.142, -17.238, 19.522], [-5.832, -19.712, 19.515], [-4.513, -17.169, 19.51], [-8.485, -19.707, 19.526], [-7.131, -22.257, 19.484], [-5.83, -24.673, 19.536], [-4.51, -22.172, 19.52], [-8.46, -24.72, 19.534], [-7.129, -27.136, 19.491], [-4.5, -27.216, 19.544], [-4.503, -15.578, 21.604], [-7.148, -15.578, 21.604], [-5.825, -18.072, 21.604], [-4.503, -20.566, 21.604], [-8.47, -18.072, 21.604], [-7.148, -20.566, 21.604], [-5.825, -23.059, 21.604], [-4.503, -25.553, 21.604], [-8.47, -23.059, 21.604], [-7.148, -25.553, 21.604], [-5.825, -28.046, 21.604], [-8.47, -28.046, 21.604], [-5.825, -14.747, 23.732], [-8.47, -14.747, 23.732], [-7.148, -17.241, 23.732], [-5.825, -19.734, 23.732], [-4.503, -17.241, 23.732], [-8.47, -19.734, 23.732], [-7.148, -22.228, 23.732], [-5.825, -24.722, 23.732], [-4.503, -22.228, 23.732], [-8.47, -24.722, 23.732], [-7.148, -27.215, 23.732], [-4.503, -27.215, 23.732]]}, "notes_on_the_results": {"warnings": ["The film wasn't laid on the reconstruction whose surface energy is given, but on a costlier one. On the lower one its height, its structure and any barrier could differ a good deal."], "why_null": "Values of work_of_adhesion_J_per_m2, work_to_part_J_per_m2, work_to_part_before_sides_relax_J_per_m2, work_to_part_by_PET_MAD_J_per_m2, given_back_as_sides_relax_J_per_m2 and contact_angle_degrees that aren't known to be sound are left out."}, "run_times": ["search of a film's placings with PET-MAD (112 atoms): 157 s on 16 vCPUs (Intel Xeon).", "r²SCAN+rVV10 relaxation of a slab, 6 runs (48 to 112 atoms): 38 to 982 s each on 16 vCPUs (AMD EPYC, Intel Xeon)."]}